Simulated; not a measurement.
{"material": "amorphous As₃₅Ge₃₄S₃₁", "family": "infrared chalcogenide glasses", "design": {"base": "S", "second": "Ge", "second_percent": 34, "third": "As", "third_percent": 35, "fourth": null, "fourth_percent": 0}, "nominal_atomic_percent": {"As": 35.0, "Ge": 34.0, "S": 31.0}, "method": "One cell of this glass, which learned potentials quenched from the melt and DFT then relaxed. One cell's values scatter about the glass's. The melts were cooled under a load, which was chosen to bring six trial glasses near their measured densities. So fast a quench leaves more disorder than a real glass has, and the composition may really crystallise or unmix. VASP then calculated the cells in r²SCAN+rVV10 at one k-point, without spin. A cell counts as relaxed if no force is over 0.15 eV/Å. A learned potential proposes how the ions follow a strain or a field, and directions in which it slides are pinned. That can leave one cell's modulus a fifth too high. The moduli are Voigt's averages, an upper bound. Neighbours are counted within 0.4 Å of the sum of their covalent radii but not across four-membered rings, and their means are over the atoms. The mean bond length averages each kind of bond's median. The formation energy is from the elements' crystals and molecules, whose runs had their own cutoff and k-meshes, with no correction. The electrons' responses are plain r²SCAN's. The spectrum is of independent electrons on a finer mesh, with the empty bands raised by HSE06's shift. Tauc's line is fitted where α is 100,000 to 400,000 per cm. The index is at 1550 nm, from that spectrum alone. The index leaves out the defects' absorption, below the Tauc gap or under 0.25 eV in r²SCAN. A nearly gapless cell's index can be a fifth from the others'.", "check_against_measurements": {"summary": "Against measurements on chalcogenide films and glasses, this method's mean error, and its root-mean-square error in a change, were: density 3% low and 4% (32 cases, and 1 with no value); Young's modulus 14% low and 20% (32 cases); index 7% high and 11% (18 cases); dielectric constant κ 4% high and 24% (8 cases, and 2 with no value); Tauc gap 22% low and 29% (27 cases). Over amorphous materials of all sorts, they were 1% high and 2% for 50 bond lengths, and 1% high and 13% for 53 coordination numbers. Between like materials the Tauc gap did no better than predicting no change. There were too few cases to judge dielectric constant κ. No formation energy or thermal conductivity was compared.", "properties": {"density": {"bar": "met", "least_change_taken_as_resolved": "10%"}, "Young's modulus": {"bar": "missed, with an error in a change of 20%, against a bar of 13% and 44% for predicting no change", "least_change_taken_as_resolved": "22%"}, "refractive index": {"bar": "missed, with an error in a change of 11%, against a bar of 3.5% and 22% for predicting no change", "least_change_taken_as_resolved": "13%"}, "mean bond length": {"bar": "missed, with an error in a change of 2.7% among films, against a bar of 2% and 22% for predicting no change", "least_change_taken_as_resolved": "4%"}, "mean coordination number": {"bar": "missed, with an error in a change of 13% (15% among films), against a bar of 10% and 69% for predicting no change", "least_change_taken_as_resolved": "17%"}}, "failed": {"Tauc gap, between like materials": "an error in a change of 29%, against a bar of 9% and 24% for predicting no change"}}, "atoms_in_the_cell": {"As": 34, "Ge": 33, "S": 30}, "density_g_per_cm3": 4.082, "youngs_modulus_gpa": 40.289, "mean_coordination": 3.052, "mean_bond_length_angstrom": 2.401, "formation_energy_ev_per_atom": -0.057, "static_dielectric_constant": 16.283, "refractive_index": 3.479, "tauc_gap_ev": 0.888, "bulk_modulus_gpa": 25.874, "shear_modulus_gpa": 16.239, "electronic_dielectric_constant": 10.67, "hse06_gap_between_levels_at_gamma_ev": 0.757, "failures": [], "structure_from_the_learned_potential": {"cubic_cell_side_angstrom": 13.412, "positions_angstrom": {"As": [[6.624, 3.275, 5.312], [4.144, 1.263, 0.795], [6.951, 1.99, 7.415], [11.264, 6.016, 9.896], [4.669, 1.322, 8.09], [9.676, 11.636, 12.434], [4.901, 2.728, 10.118], [12.905, 11.283, 2.107], [3.128, 2.486, 6.567], [11.861, 6.019, 12.303], [13.148, 7.31, 8.973], [1.563, 1.022, 3.091], [12.644, 3.683, 12.675], [8.585, 9.486, 4.76], [10.765, 10.125, 9.456], [8.467, 5.396, 0.91], [11.705, 13.36, 1.592], [8.261, 7.067, 4.402], [6.446, 4.826, 2.131], [3.434, 7.62, 6.076], [11.947, 5.706, 2.919], [12.073, 3.479, 1.652], [12.983, 8.035, 4.865], [13.298, 0.61, 4.813], [3.651, 12.132, 5.985], [6.019, 7.05, 2.989], [1.767, 12.189, 2.335], [0.413, 10.244, 5.617], [11.747, 13.077, 12.561], [1.968, 2.197, 13.405], [12.277, 11.726, 4.418], [5.253, 6.321, 11.791], [4.456, 2.283, 4.517], [0.987, 5.416, 7.968]], "Ge": [[4.624, 6.071, 4.674], [9.769, 6.811, 2.467], [7.3, 13.23, 6.285], [0.529, 12.125, 11.47], [3.284, 6.396, 8.295], [5.162, 5.133, 9.522], [2.576, 2.919, 11.072], [2.965, 8.464, 9.611], [1.837, 0.397, 6.281], [8.188, 0.505, 3.071], [11.014, 1.93, 11.852], [10.928, 0.499, 8.165], [0.915, 6.485, 12.398], [2.437, 11.8, 13.288], [3.221, 11.052, 8.176], [8.837, 10.17, 2.374], [11.76, 7.779, 6.983], [5.508, 10.213, 3.04], [9.394, 12.424, 1.422], [9.245, 12.153, 9.1], [1.295, 6.455, 5.762], [9.65, 7.988, 9.947], [3.239, 4.33, 3.526], [9.712, 3.251, 1.242], [1.134, 0.321, 8.665], [2.788, 4.272, 1.062], [5.945, 0.227, 4.193], [5.031, 4.608, 0.136], [1.801, 8.757, 11.798], [9.996, 6.17, 6.093], [2.407, 10.778, 4.304], [7.679, 6.256, 12.076], [7.636, 5.44, 8.806]], "S": [[13.312, 9.91, 11.695], [9.069, 2.562, 3.236], [0.869, 2.291, 9.72], [5.777, 2.499, 13.223], [5.692, 5.017, 6.348], [2.715, 12.571, 9.79], [10.85, 9.816, 7.229], [4.9, 12.335, 2.741], [3.236, 9.68, 13.244], [6.852, 9.769, 1.316], [3.531, 9.159, 3.191], [4.349, 12.932, 12.809], [7.987, 7.634, 8.46], [11.286, 4.716, 4.853], [1.497, 6.086, 1.133], [10.386, 8.756, 1.58], [7.407, 11.63, 7.84], [1.534, 9.59, 8.264], [10.586, 2.217, 9.725], [1.228, 4.573, 4.426], [9.138, 13.059, 4.982], [6.424, 9.966, 5.065], [8.227, 12.642, 11.092], [8.681, 8.232, 11.947], [8.583, 4.72, 10.764], [2.255, 5.222, 11.058], [4.755, 9.808, 9.209], [9.068, 1.931, 13.012], [9.095, 4.481, 7.327], [12.679, 12.58, 9.106]]}}, "structure_relaxed_by_dft": {"cubic_cell_side_angstrom": 13.393, "positions_angstrom": {"As": [[6.613, 3.304, 5.298], [4.236, 1.267, 0.738], [6.928, 2.059, 7.417], [11.295, 5.945, 9.847], [4.651, 1.308, 8.038], [9.651, 11.607, 12.56], [4.87, 2.68, 10.067], [12.814, 11.213, 2.132], [3.092, 2.534, 6.581], [11.829, 6.014, 12.285], [13.205, 7.292, 9.006], [1.248, 1.099, 2.872], [12.621, 3.676, 12.7], [8.485, 9.394, 4.796], [10.756, 10.068, 9.507], [8.435, 5.374, 0.91], [11.723, 13.366, 1.615], [8.049, 6.982, 4.316], [6.402, 4.82, 2.106], [3.406, 7.597, 6.025], [11.89, 5.73, 2.907], [12.017, 3.47, 1.689], [12.959, 8.085, 4.858], [13.251, 0.665, 4.817], [3.64, 12.158, 5.949], [5.83, 7.079, 2.757], [1.708, 12.212, 2.302], [0.399, 10.283, 5.669], [11.743, 13.03, 12.558], [2.017, 2.141, 13.311], [12.213, 11.721, 4.44], [5.293, 6.314, 11.715], [4.437, 2.27, 4.553], [0.995, 5.399, 7.916]], "Ge": [[4.577, 6.084, 4.558], [9.682, 6.814, 2.507], [7.359, 13.255, 6.371], [0.739, 12.259, 11.584], [3.302, 6.362, 8.224], [5.186, 5.076, 9.447], [2.549, 2.916, 11.0], [2.972, 8.422, 9.548], [1.804, 0.418, 6.304], [8.135, 0.522, 3.177], [11.017, 1.91, 11.856], [10.926, 0.506, 8.17], [0.912, 6.481, 12.338], [2.658, 11.684, 13.271], [3.261, 11.031, 8.135], [8.747, 10.164, 2.453], [11.759, 7.731, 7.013], [5.431, 10.208, 3.053], [9.373, 12.415, 1.545], [9.256, 12.103, 9.159], [1.26, 6.444, 5.701], [9.661, 7.921, 9.91], [3.217, 4.277, 3.494], [9.667, 3.235, 1.247], [1.129, 0.284, 8.683], [2.794, 4.23, 1.022], [5.879, 0.144, 4.332], [5.029, 4.621, 0.091], [1.914, 8.731, 11.787], [9.968, 6.236, 6.014], [2.324, 10.838, 4.279], [7.718, 6.193, 12.045], [7.653, 5.392, 8.748]], "S": [[0.11, 10.032, 11.693], [9.009, 2.596, 3.272], [0.824, 2.296, 9.682], [5.785, 2.525, 13.035], [5.654, 5.075, 6.279], [2.773, 12.56, 9.777], [10.87, 9.815, 7.27], [4.917, 12.358, 2.713], [3.496, 9.574, 13.136], [6.787, 9.771, 1.329], [3.425, 9.196, 3.171], [4.578, 12.859, 12.842], [7.927, 7.608, 8.476], [11.414, 4.769, 4.903], [1.455, 6.009, 1.103], [10.313, 8.776, 1.63], [7.329, 11.679, 7.936], [1.526, 9.625, 8.264], [10.58, 2.222, 9.718], [1.196, 4.479, 4.424], [9.149, 13.024, 5.052], [6.338, 9.98, 5.092], [8.239, 12.601, 11.159], [8.748, 8.165, 11.949], [8.57, 4.629, 10.715], [2.262, 5.204, 11.018], [4.786, 9.751, 9.142], [9.046, 1.919, 12.989], [9.075, 4.458, 7.248], [12.642, 12.565, 9.143]]}}, "run_times": ["melt and quench on a learned NEP in LAMMPS, and an anneal on PET-MAD-S 1.6, 6 runs (97 to 103 atoms): 953 to 1,072 s each on 4 vCPUs (Intel Xeon).", "r²SCAN+rVV10 relaxation in VASP, 6 runs (97 to 103 atoms): 310 to 1,764 s each on 16 vCPUs (AMD EPYC, Intel Xeon).", "r²SCAN response to a field in VASP, 4 runs (97 to 103 atoms): 1,531 to 4,398 s each on 16 vCPUs (AMD EPYC, Intel Xeon).", "r²SCAN+rVV10 force constants in VASP, 4 runs (97 to 103 atoms): 388 to 779 s each on 16 vCPUs (AMD EPYC, Intel Xeon).", "r²SCAN+rVV10 elastic constants in VASP, 6 runs (97 to 103 atoms): 650 to 1,581 s each on 16 vCPUs (AMD EPYC, Intel Xeon).", "HSE06 levels in VASP, 4 runs (97 to 103 atoms): 118 to 196 s each on 16 vCPUs (AMD EPYC, Intel Xeon).", "r²SCAN optical spectrum in VASP, 4 runs (97 to 103 atoms): 348 to 687 s each on 16 vCPUs (AMD EPYC, Intel Xeon)."]}